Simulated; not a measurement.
{"formula": "Zn4Te3Se", "space_group": "P-43m", "property": "point defect", "of": {"defect": "interstitial H"}, "method": {"name": "HSE06 supercell at one k-point, with the atoms held where r²SCAN+rVV10 left them after a search in PBEsol, and corrected for its size", "program": "VASP 6.6.1, with our DFT code for the band gap and the permittivities, and pydefect 0.10.1 for the correction", "known_error": "Hydrogen's levels were 0.09 eV from measured ones on average in eight semiconductors."}, "notes": ["Charges from +1 to −1 were calculated, in a supercell of 48 atoms whose images lie 10.3 Å apart. There, at one mean-value k-point, away from Γ, VASP relaxed eleven defect structures with PBEsol, and then, with r²SCAN+rVV10, the best at each charge that the defect held. A relaxation stops, often at its first step in the second functional, once it is predicted to gain under 4 meV more in the first or 8 meV in the second, and that gain is counted. One that runs out of steps may have up to 50 meV left. The size correction (after Kumagai and Oba) uses a static permittivity of 10.2.", "Only its likeliest places were calculated, so a lower one may have been missed. Only the nearest neighbours are listed, so longer bonds may be left out.", "The remaining notes are on the crystal's structure and ground state.", "The gap in r²SCAN+rVV10 is typically 20 to 30% too narrow, by our tests.", "With spin–orbit coupling a gap in r²SCAN+rVV10 is usually too narrow, so it needn't be nearer the real one than the gap without."], "values": {"host_band_gap_eV": 2.08, "stable_charges": [1, -1], "transition_levels": [{"charges": "+1/-1", "above_valence_band_eV": 1.3, "below_conduction_band_eV": 0.79}]}, "structure": {"cell": {"a": 5.974}, "sites": [["Zn", "4e", 0.2406, 0.2406, 0.2406], ["Te", "3c", 0, 0.5, 0.5], ["Se", "1a", 0, 0, 0]], "relaxed_in": "r²SCAN+rVV10", "starting_structure": "an ordered model of a disordered alloy, made by putting other elements into a structure from the Materials Project or the Crystallography Open Database and relaxing it with the learned potential PET-OMat"}, "ground_state": {"method": "r²SCAN+rVV10", "program": "our DFT code", "energy_above_hull_meV_per_atom": 18, "magnetic_order": "none"}, "notes_on_the_results": {"notes": ["VASP then ran HSE06 on four of the defect's structures and on the perfect cell, with the atoms held. Those are the states that were stable in r²SCAN or might become so, and the hybrid hasn't tested any other charge. The valence-band top is the perfect cell's highest level, moved by r²SCAN's step from its k-point to the true top, and the gap of 2.1 eV is HSE06's by our DFT code. These values leave out spin–orbit coupling, which narrows the ground state's gap by 0.24 eV.", "As the Fermi level rises through the gap, the defect's charge goes from +1 to −1. (+1/−1) lies 1.30 eV above the valence-band top and 0.79 eV below the conduction-band bottom. It takes more than one electron at once (negative U), and there the charge 0 lies 0.49 eV higher.", "Counting from the valence-band top, the study from r²SCAN+rVV10's energies, in the same gap, has (+1/−1) at 1.16 eV.", "At a charge of +1, it has 1 Se at 1.49 Å, and one Zn atom has moved 0.9 Å away from it. At a charge of −1, it has 2 Zn at 1.67 to 1.78 Å, and one Zn atom has moved 0.8 Å towards it."]}, "run_times": {"this_property": ["Our DFT code, r²SCAN single point, 2 runs (8 atoms): 5 s (54 k-points) and 8 s (256 k-points) on 4 vCPUs (AMD EPYC 9R45).", "Our DFT code, r²SCAN single point with band energies, 3 runs (8 atoms): from 6 s (5×5×5 k-mesh, bands at 4 k-points) to 14 s (54 k-points, bands at 19 k-points) on 4 vCPUs, summing to 33 s.", "Our DFT code, HSE06 single point with band energies (8 atoms, 54 k-points, bands at 1 k-point): 15 s on 16 vCPUs (AMD EPYC).", "Our DFT code, r²SCAN DFPT Γ-point phonons, permittivity and Born charges with their ground state (8 atoms, 5×5×5 k-mesh, 5×5×5 k-mesh for the density and further k-points of its own for the field's response): 30 s on 16 vCPUs (AMD EPYC).", "pydefect, finite-size charge corrections, 17 runs: 2 to 3 s each on 4 vCPUs (Intel Xeon), summing to 35 s.", "Its runs, timed or not, include those on the perfect crystal, and the semilocal search for the defect's structures."]}}